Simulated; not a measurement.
{"formula": "Tl2SnCl4F2", "space_group": "C2/m", "property": "refractive index and optical absorption", "method": {"name": "r²SCAN+rVV10 by independent particles, moved to HSE06's gap, without excitons, local fields, phonons or spin–orbit coupling", "program": "dft", "known_error": "In our tests on 54 crystals with direct gaps over 1.2 eV, it missed the refractive index measured below the gap by 3% on average, while Abbe numbers were about a quarter too high, and absorption near the edge was often only half the measured."}, "notes": ["If p, d or f levels of Tl form a band edge, spin–orbit coupling mixes them, which can brighten a weak or forbidden transition, though not one that parity forbids, and can shrink the spread between polarisations.", "The onsets share the error of HSE06's gap. In our tests on 150 semiconductors to which it gave 1 to 4 eV, HSE06 missed the measured gap by 0.3 eV on average, and was up to about 1 eV too narrow in ionic ones.", "If this is a halide perovskite, its gap with the coupling is far too narrow: in our tests by 0.5 eV with germanium, and in static cubic cells by 1.1 to 2.1 with tin and 1.5 with lead.", "Coordinates of k are in the reciprocal axes of the conventional cell.", "The remaining notes are on the crystal's structure and ground state.", "Without spin–orbit coupling, the gap in r²SCAN+rVV10 of a halide of Tl or Pb is typically about 10% too narrow."], "values": {"refractive_index_at_long_wavelengths": 1.89, "electronic_permittivity": 3.58, "refractive_index_at_589_nm": 1.93, "refractive_index_at_589_nm_by_polarisation": {"at 12° from a": 1.91, "along b": 1.94, "at 54° from c": 1.95}, "birefringence_at_long_wavelengths": 0.029, "birefringence_at_589_nm": 0.03, "abbe_number": 30, "onset_of_direct_absorption_at_1_per_μm_eV": 5.02, "onset_above_band_gap_eV": 1.03, "onset_of_direct_absorption_at_10_per_μm_eV": 5.61, "direct_absorption_at_589_nm_per_μm": 0, "efficiency_of_an_ideal_solar_cell_0.5_μm_thick_by_direct_absorption_percent": 0.0}, "structure": {"cell": {"a": 8.996, "b": 9.866, "c": 6.672, "beta": 132.53}, "sites": [["Tl", "4g", 0, 0.2125, 0], ["Sn", "2c", 0, 0, 0.5], ["Cl", "4h", 0, 0.2475, 0.5], ["Cl", "4i", 0.2914, 0, 0.9874], ["F", "4i", 0.1708, 0, 0.412]], "relaxed_in": "r²SCAN+rVV10", "starting_structure": "a calculated one, made by putting other elements into a structure from the Materials Project or the Crystallography Open Database and relaxing it with the learned potential PET-OMat"}, "ground_state": {"method": "r²SCAN+rVV10", "program": "dft", "energy_above_hull_meV_per_atom": 19, "magnetic_order": "none"}, "notes_on_the_results": {"notes": ["Every transition is moved up by 0.70 eV, which makes the least direct gap 4.53 eV, as in HSE06. The band gap in HSE06 is 3.98 eV, and without phonons nothing is absorbed between the two.", "The transition across r²SCAN+rVV10's least direct gap, at the zone-boundary point k = (1, 0, −0.5), is weak: its Kane energy 2|p|²/m is 0.13 eV, as a mean over polarisations. The first transition at that point whose mean Kane energy is 1 eV or more lies 0.54 eV higher.", "Direct absorption that is under 1 per μm, but can still matter in a thick piece, begins at the least direct gap of 4.53 eV.", "Some polarisation reaches 1 per μm at 4.91 eV, and at 5.05 eV all of them do, a spread of 0.14 eV. The first polarisation lies at 53° from c and the last at 12° from a, 67° apart.", "Up to 12 eV, the mean ε₂, smoothed by 0.1 eV, has peaks of 7.0 at 7.2 eV, 4.0 at 9.8 eV and 3.2 at 10.9 eV."]}, "run_times": {"this_property": ["HSE06 single point with band energies (9 atoms, 3×3×3 k-mesh, bands at 5 k-points): 17 s on 16 vCPUs (Intel Xeon).", "r²SCAN+rVV10 single point with independent-particle optics (9 atoms, 72 k-points, 36-point k-mesh for the optics, 82 bands, k·p interpolation between the k-points): 56 s on 4 vCPUs (Intel Xeon).", "r²SCAN+rVV10 single point with independent-particle optics (9 atoms, 72 k-points, 1 k-point for the optics, 21 empty bands): 37 s on 4 vCPUs (Intel Xeon).", "Together these used 11 vCPU-minutes."]}}